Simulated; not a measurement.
{"material": "amorphous SiO₂/largely crystalline HfO₂ with an oxide layer of 75% In and 25% V", "family": "dipole layers between amorphous silica and largely crystalline hafnia", "design": {"dopant": "In", "codopant": "V", "share": 25}, "added_cations_1e14_per_cm2": {"In": 5.44, "V": 1.81}, "method": "Learned potentials made this structure. NEP89 quenched the two films, and PET-MAD relaxed them, and then, with every mass set to 25 u, melted the middle of the stack at 5000 K, held it at 3200 K for 4.5 ps, cooled it to 1400 K in 9 ps and then to 100 K, and relaxed it. r²SCAN at 500 eV (PAW, Γ point, dipole correction) then relaxed it for up to 12 steps, towards 0.12 eV/Å. Atoms tagged 0 stayed where the potentials put them, and those tagged 2 moved as one body. The undoped stacks' and crystalline oxides' values were calculated beforehand in the DFT code, with the same PAW files. A threshold shift is the vacuum step of a blank, which is the same stack with a layer of HfO₂, less this stack's.", "check_against_measurements": "This method missed its check: for six elements, differences between mean shifts were 0.32 V off, where 0.25 was allowed and predicting no change gives 0.44. That supports a large change's direction, and not its size. The other quantities are unchecked. No measured shift was compared for In. No measured shift was compared for V.", "limits": "There is no silicon channel, gate metal or fixed charge, and the layer was put at the interface by hand. The potentials have no explicit long-range electrostatics. PET-MAD's energies favour large dipoles more than r²SCAN's do, so it probably exaggerates differences between layers. The slab's free faces can set its gap. The melt's height is fixed by an assumed volume for each oxide, which the added thickness mostly repeats.", "note": "This is one small glass. Its step scatters from glass to glass by 0.6 to 1.2 V, depending on the layer, so only the mean of many is a prediction. A state's shares are as the DFT code divides it among the atoms, and another division would give other shares.", "zero_of_the_shifts": "The blank only adds HfO₂ to HfO₂, which should shift nothing, yet its vacuum step lies 0.26 ± 0.05 V from that of the stack with no layer, for an unknown cause. So the zero of these shifts is unsure by about that much, and those from the blank were mostly more negative than the measured ones. This layer's mean shift is negative from the blank and positive from the stack with no layer, so the calculation doesn't show which way it moves a threshold.", "threshold_shift_of_all_cells_V": {"mean": -0.093, "standard_error": 0.066, "cells": 123, "mean_from_the_stack_with_no_layer": 0.174}, "r2SCAN": {"vacuum_step_hafnia_less_silica_eV": -1.628, "slab_gap_eV": 1.746, "highest_filled_state_shares": {"O": 0.96, "Si": 0.02, "Hf": 0.02, "V": 0.0, "In": 0.0}, "lowest_empty_state_shares": {"O": 0.25, "Si": 0.01, "Hf": 0.02, "V": 0.71, "In": 0.01}, "threshold_shift_V": 0.362, "largest_force_left_eV_per_angstrom": 0.113, "dopants": {"In": {"effective_coordination_number": 4.75, "oxygen_bond_angstrom": 2.119, "share_of_its_oxygens_on_Si": 0.54, "share_of_its_oxygens_on_Hf": 0.5}, "V": {"effective_coordination_number": 4.71, "oxygen_bond_angstrom": 1.829, "share_of_its_oxygens_on_Si": 0.09, "share_of_its_oxygens_on_Hf": 0.91}}, "Si_O_Si_bridges": 40, "oxygens_on_one_Si": 16, "O_O_bonds": 0}, "structure_from_the_learned_potentials": {"cell_angstrom": [10.5, 10.5, 29.0], "elements": "O O Si O O O O O O Si Si O Si Si Si O O O Si O O O Si O O O Si Si O O Si O O O Si O Si O O Si O O O O O Si O Si O Si Si O O Si Si Si O O O O O Si O O O O Si Si O O O O Hf O O Hf Hf O O Hf O O O Hf O O O O O O O O O Hf O O O Hf Hf O O Hf O Hf O O Hf O Hf O Hf O O O Hf O Hf Hf O O O O O Hf Hf O Hf Hf Hf Hf O O O O O O Hf O O O O Hf O O O V In In O O O In V O O O O O O O In O In O O In", "tags": "0111101110000010111110111110000101101110001000100110001101101110110101012112212111112221121122221122211112222121211112222211211211111122112222221111111111111111111111", "positions_angstrom": [[4.499, 5.243, 7.939], [1.908, 2.389, 9.544], [6.394, 2.462, 10.668], [9.906, 3.982, 12.255], [1.13, 8.942, 10.932], [5.368, 9.921, 7.769], [5.715, 4.003, 14.154], [9.012, 9.958, 12.927], [6.134, 6.301, 9.734], [0.792, 3.009, 8.59], [7.914, 2.068, 6.315], [8.447, 5.785, 8.449], [2.76, 0.124, 5.575], [0.438, 2.083, 5.805], [7.778, 6.356, 9.826], [2.792, 8.955, 5.162], [1.448, 5.551, 11.804], [8.36, 7.765, 10.288], [0.201, 5.358, 12.854], [8.233, 5.144, 10.814], [10.275, 8.932, 14.981], [0.823, 3.657, 5.42], [2.63, 9.516, 10.994], [6.13, 1.143, 9.771], [7.615, 8.423, 14.612], [5.733, 2.246, 12.128], [1.753, 1.892, 11.103], [3.788, 9.513, 7.963], [1.086, 4.467, 7.871], [6.609, 2.054, 5.31], [2.963, 7.455, 5.992], [3.702, 5.045, 13.03], [4.731, 3.863, 5.685], [8.021, 2.579, 11.023], [5.021, 5.129, 9.491], [4.02, 1.155, 5.156], [2.836, 4.711, 11.725], [0.678, 4.993, 14.394], [3.481, 8.79, 12.212], [8.201, 5.135, 6.992], [9.337, 1.757, 5.562], [6.716, 5.608, 6.423], [2.66, 0.597, 11.403], [8.079, 3.522, 7.019], [2.84, 0.066, 7.194], [6.01, 0.874, 8.185], [5.813, 3.729, 9.864], [5.057, 2.26, 5.843], [9.622, 5.495, 6.221], [6.156, 2.491, 13.665], [6.277, 7.799, 15.258], [3.342, 8.028, 7.469], [1.396, 0.926, 5.115], [5.08, 5.308, 6.41], [9.121, 3.816, 10.806], [4.093, 4.36, 14.451], [7.493, 1.018, 7.506], [2.444, 3.149, 11.864], [9.162, 3.661, 16.363], [1.676, 6.366, 6.009], [3.694, 5.164, 10.418], [3.549, 8.659, 13.834], [9.979, 3.423, 9.505], [4.261, 6.503, 5.612], [3.439, 9.458, 9.566], [6.543, 6.267, 15.522], [0.707, 5.04, 6.359], [8.824, 9.476, 14.521], [0.707, 1.94, 7.387], [7.762, 2.56, 13.992], [5.08, 1.998, 7.456], [5.03, 8.178, 14.303], [9.068, 4.772, 22.346], [5.469, 10.285, 20.059], [10.459, 9.747, 18.282], [3.817, 2.185, 23.452], [7.317, 2.186, 23.454], [3.798, 5.518, 15.533], [5.566, 6.134, 23.827], [7.313, 0.983, 19.758], [1.981, 10.303, 20.166], [1.774, 1.184, 16.383], [6.074, 3.213, 16.622], [7.037, 1.34, 16.296], [0.313, 8.908, 22.07], [9.069, 3.33, 23.876], [3.816, 8.908, 22.067], [3.381, 2.961, 14.779], [9.138, 2.305, 20.106], [3.82, 6.186, 21.868], [2.39, 7.678, 14.405], [5.574, 0.415, 17.173], [7.311, 8.906, 22.069], [9.061, 10.02, 22.353], [7.314, 6.188, 21.868], [9.062, 0.886, 23.826], [2.102, 5.054, 20.253], [0.408, 6.371, 19.833], [5.564, 10.024, 22.356], [7.321, 3.658, 22.06], [2.066, 3.327, 23.87], [0.29, 1.051, 19.73], [5.638, 5.184, 20.186], [1.924, 6.184, 15.656], [3.953, 7.896, 18.168], [0.317, 6.188, 21.867], [5.569, 4.774, 22.345], [5.565, 0.889, 23.833], [0.313, 7.431, 23.456], [5.852, 7.701, 19.49], [3.815, 7.432, 23.456], [9.234, 7.693, 20.1], [9.061, 8.576, 23.881], [3.617, 10.207, 18.173], [9.107, 3.652, 18.599], [7.448, 9.802, 18.492], [7.424, 6.36, 19.682], [0.315, 2.184, 23.45], [2.064, 6.132, 23.823], [3.819, 3.656, 22.058], [2.065, 0.885, 23.823], [0.313, 0.937, 21.867], [5.65, 1.329, 14.673], [5.448, 3.786, 18.466], [7.311, 7.432, 23.457], [8.389, 7.535, 17.919], [2.085, 3.801, 18.597], [2.064, 10.019, 22.351], [0.548, 2.877, 15.932], [3.927, 6.522, 19.748], [2.065, 7.515, 19.939], [0.273, 2.412, 18.039], [2.006, 2.275, 19.954], [9.059, 10.29, 20.262], [3.822, 0.937, 21.869], [2.064, 8.575, 23.879], [3.768, 1.103, 19.682], [0.243, 1.692, 14.328], [7.312, 0.938, 21.87], [0.317, 3.657, 22.056], [5.562, 8.579, 23.885], [2.068, 4.771, 22.345], [9.065, 6.134, 23.825], [5.567, 3.332, 23.871], [0.253, 4.905, 18.523], [8.941, 8.901, 18.742], [3.853, 1.322, 16.005], [1.974, 8.896, 18.342], [3.209, 10.113, 14.572], [1.776, 4.242, 16.622], [7.828, 1.98, 18.061], [7.421, 4.539, 15.685], [5.266, 9.077, 18.22], [3.827, 5.047, 18.399], [1.362, 7.201, 17.261], [3.749, 2.508, 18.08], [0.218, 1.535, 11.385], [9.819, 6.682, 12.826], [5.647, 2.322, 19.813], [9.008, 5.082, 20.236], [1.18, 10.368, 14.894], [7.34, 4.842, 18.268], [9.318, 1.627, 12.847], [8.437, 0.238, 15.459], [5.95, 8.471, 16.754], [9.827, 8.328, 11.611]]}, "structure_after_r2SCAN": {"cell_angstrom": [10.5, 10.5, 29.0], "elements": "O O Si O O O O O O Si Si O Si Si Si O O O Si O O O Si O O O Si Si O O Si O O O Si O Si O O Si O O O O O Si O Si O Si Si O O Si Si Si O O O O O Si O O O O Si Si O O O O Hf O O Hf Hf O O Hf O O O Hf O O O O O O O O O Hf O O O Hf Hf O O Hf O Hf O O Hf O Hf O Hf O O O Hf O Hf Hf O O O O O Hf Hf O Hf Hf Hf Hf O O O O O O Hf O O O O Hf O O O V In In O O O In V O O O O O O O In O In O O In", "tags": "0111101110000010111110111110000101101110001000100110001101101110110101012112212111112221121122221122211112222121211112222211211211111122112222221111111111111111111111", "positions_angstrom": [[4.499, 5.243, 7.939], [1.951, 2.402, 9.516], [6.447, 2.434, 10.641], [9.958, 3.971, 12.245], [1.237, 8.857, 10.946], [5.368, 9.921, 7.769], [5.84, 3.967, 14.04], [9.171, 9.919, 12.781], [6.143, 6.27, 9.745], [0.792, 3.009, 8.59], [7.914, 2.068, 6.315], [8.447, 5.785, 8.449], [2.76, 0.124, 5.575], [0.438, 2.083, 5.805], [7.781, 6.341, 9.825], [2.792, 8.955, 5.162], [1.514, 5.51, 11.71], [8.367, 7.754, 10.269], [0.297, 5.35, 12.785], [8.252, 5.141, 10.824], [10.555, 8.869, 14.762], [0.823, 3.657, 5.42], [2.71, 9.48, 10.988], [6.154, 1.111, 9.769], [7.897, 8.322, 14.419], [5.804, 2.178, 12.102], [1.793, 1.857, 11.055], [3.788, 9.513, 7.963], [1.086, 4.467, 7.871], [6.609, 2.054, 5.31], [2.963, 7.455, 5.992], [3.765, 4.991, 12.97], [4.731, 3.863, 5.685], [8.066, 2.57, 11.008], [5.058, 5.086, 9.466], [4.02, 1.155, 5.156], [2.883, 4.64, 11.682], [0.857, 5.024, 14.299], [3.627, 8.746, 12.144], [8.201, 5.135, 6.992], [9.337, 1.757, 5.562], [6.716, 5.608, 6.423], [2.678, 0.558, 11.425], [8.079, 3.522, 7.019], [2.84, 0.066, 7.194], [6.01, 0.874, 8.185], [5.878, 3.698, 9.827], [5.057, 2.26, 5.843], [9.622, 5.495, 6.221], [6.254, 2.443, 13.619], [6.558, 7.716, 15.068], [3.342, 8.028, 7.469], [1.396, 0.926, 5.115], [5.08, 5.308, 6.41], [9.146, 3.819, 10.805], [4.236, 4.318, 14.367], [7.493, 1.018, 7.506], [2.461, 3.091, 11.87], [9.504, 3.595, 16.146], [1.676, 6.366, 6.009], [3.734, 5.069, 10.381], [3.804, 8.594, 13.749], [9.988, 3.436, 9.496], [4.261, 6.503, 5.612], [3.479, 9.477, 9.556], [6.808, 6.192, 15.392], [0.707, 5.04, 6.359], [9.086, 9.394, 14.354], [0.707, 1.94, 7.387], [7.882, 2.506, 13.955], [5.08, 1.998, 7.456], [5.295, 8.072, 14.125], [9.46, 4.815, 22.1], [5.793, 10.27, 19.825], [10.828, 9.736, 18.044], [4.208, 2.229, 23.206], [7.708, 2.23, 23.208], [3.992, 5.512, 15.419], [5.957, 6.178, 23.581], [7.671, 0.96, 19.515], [2.383, 10.334, 19.911], [2.013, 1.075, 16.206], [6.462, 3.201, 16.445], [7.389, 1.348, 16.12], [0.704, 8.952, 21.824], [9.461, 3.373, 23.63], [4.208, 8.951, 21.821], [3.552, 2.903, 14.723], [9.511, 2.326, 19.909], [4.212, 6.23, 21.622], [2.634, 7.664, 14.392], [6.049, 0.412, 17.178], [7.702, 8.95, 21.823], [9.452, 10.064, 22.107], [7.706, 6.231, 21.622], [9.453, 0.93, 23.58], [2.498, 5.11, 20.008], [0.835, 6.425, 19.533], [5.956, 10.068, 22.11], [7.712, 3.701, 21.814], [2.457, 3.371, 23.624], [0.65, 1.071, 19.497], [6.03, 5.2, 19.95], [2.112, 6.153, 15.587], [4.288, 7.972, 17.978], [0.708, 6.232, 21.621], [5.96, 4.818, 22.099], [5.957, 0.933, 23.586], [0.705, 7.474, 23.21], [6.211, 7.689, 19.248], [4.206, 7.476, 23.21], [9.631, 7.725, 19.901], [9.452, 8.619, 23.635], [3.949, 10.283, 17.826], [9.47, 3.644, 18.394], [7.794, 9.685, 18.376], [7.814, 6.363, 19.444], [0.706, 2.228, 23.204], [2.456, 6.176, 23.577], [4.21, 3.7, 21.812], [2.456, 0.929, 23.577], [0.704, 0.981, 21.621], [5.83, 1.255, 14.637], [5.822, 3.816, 18.263], [7.703, 7.475, 23.211], [8.803, 7.48, 17.709], [2.466, 3.82, 18.401], [2.456, 10.063, 22.105], [0.905, 2.799, 15.748], [4.311, 6.56, 19.52], [2.48, 7.573, 19.791], [0.623, 2.383, 17.834], [2.391, 2.297, 19.74], [9.456, 10.313, 20.012], [4.214, 0.981, 21.623], [2.456, 8.618, 23.633], [4.141, 1.126, 19.442], [0.482, 1.631, 14.144], [7.704, 0.981, 21.624], [0.708, 3.701, 21.81], [5.953, 8.622, 23.639], [2.46, 4.815, 22.099], [9.456, 6.178, 23.579], [5.959, 3.375, 23.625], [0.625, 4.84, 18.367], [9.338, 8.866, 18.528], [4.105, 1.216, 15.944], [2.346, 8.931, 18.165], [3.512, 10.05, 14.481], [2.055, 4.23, 16.454], [8.259, 1.916, 17.851], [7.779, 4.496, 15.445], [5.666, 9.121, 18.004], [4.204, 5.062, 18.181], [1.599, 7.096, 17.321], [4.115, 2.517, 17.848], [0.247, 1.509, 11.255], [9.893, 6.653, 12.755], [6.022, 2.324, 19.578], [9.371, 5.115, 19.993], [1.461, 10.313, 14.649], [7.714, 4.828, 18.044], [9.444, 1.569, 12.782], [8.714, 0.156, 15.292], [6.272, 8.483, 16.522], [9.896, 8.28, 11.502]]}, "run_times": ["melt and quench of 2 cells with the learned potential PET-MAD, 64 runs (166 atoms): 2,128 to 5,548 s each on 4 vCPUs (AMD EPYC, Intel Xeon).", "r²SCAN relaxation, 127 runs (166 atoms): 118 to 1,987 s each on 16 vCPUs (AMD EPYC, Intel Xeon).", "HSE06 single point, 4 runs (166 atoms): 522 to 996 s each on 16 vCPUs (AMD EPYC, Intel Xeon)."]}